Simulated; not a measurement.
{"material": "amorphous B₇₂C₂₁Si₇ at 2.439 g/cm³", "family": "covalent amorphous films", "design": {"base": "B", "second": "Si", "second_percent": 7, "third": "C", "third_percent": 21, "fourth": null, "fourth_percent": 0, "packing": 94}, "nominal_atomic_percent": {"B": 72.0, "C": 21.0, "Si": 7.0}, "method": "One cell of this glass, which learned potentials quenched from the melt and DFT then relaxed. One cell's values scatter about the glass's. Springs hindered gas molecules from forming while it was hot, and where there is Si they also hinder any O from bonding to C or H. The density is an input. So fast a quench leaves far more dangling bonds than a real film has, and the composition may really crystallise or unmix. VASP then calculated the cells in r²SCAN+rVV10 at one k-point, without spin. A cell counts as relaxed if no force is over 0.15 eV/Å. A learned potential proposes how the ions follow a strain or a field, and directions in which it slides are pinned. That can leave one cell's modulus a fifth too high. The moduli are Voigt's averages, an upper bound. Neighbours are counted within 0.4 Å of the sum of their covalent radii but not across four-membered rings, and their means are over the atoms other than hydrogen. The mean bond length averages each kind of bond's median, and leaves out bonds to hydrogen. The formation energy is from the elements' crystals and molecules, whose runs had their own cutoff and k-meshes, with no correction. The electrons' responses are plain r²SCAN's. The spectrum is of independent electrons on a finer mesh, with the empty bands raised by HSE06's shift. The index is at 633 nm, from ε∞ in a finite field, with that spectrum's dispersion. A defect's absorption can pull a cell's index below √ε∞.", "check_against_measurements": {"summary": "Against measurements on deposited films, at their measured densities, this method's mean error, and its root-mean-square error in a change, were: Young's modulus 15% high and 31% (9 cases, and 4 with no value); index 31% high and 76% (10 cases, and 7 with no value); dielectric constant κ 4% low and 23% (13 cases, and 1 with no value). Over amorphous materials of all sorts, they were 1% high and 2% for 50 bond lengths, and 1% high and 13% for 53 coordination numbers. The index did no better than predicting no change. No formation energy or thermal conductivity was compared.", "properties": {"Young's modulus": {"bar": "missed, with an error in a change of 31%, against a bar of 22% and 143% for predicting no change", "least_change_taken_as_resolved": "37%"}, "dielectric constant κ": {"bar": "missed, with an error in a change of 23%, against a bar of 15% and 40% for predicting no change", "least_change_taken_as_resolved": "27%"}, "mean bond length": {"bar": "missed, with an error in a change of 2.7% among films, against a bar of 2% and 22% for predicting no change", "least_change_taken_as_resolved": "4%"}, "mean coordination number": {"bar": "missed, with an error in a change of 13% (15% among films), against a bar of 10% and 69% for predicting no change", "least_change_taken_as_resolved": "17%"}}, "failed": {"refractive index": "an error in a change of 76%, against a bar of 3.5% and 18% for predicting no change"}}, "atoms_in_the_cell": {"B": 72, "C": 21, "Si": 7}, "density_g_per_cm3": 2.439, "youngs_modulus_gpa": 278.065, "mean_coordination": 4.84, "mean_bond_length_angstrom": 1.762, "formation_energy_ev_per_atom": 0.276, "pressure_gpa": -4.743, "bulk_modulus_gpa": 152.567, "shear_modulus_gpa": 116.225, "failures": [], "structure_from_the_learned_potential": {"cubic_cell_side_angstrom": 9.418, "positions_angstrom": {"B": [[8.656, 1.153, 8.073], [1.63, 2.73, 2.766], [2.264, 4.337, 9.263], [4.891, 1.045, 2.934], [8.136, 2.935, 0.381], [0.826, 7.529, 8.994], [6.975, 2.47, 1.545], [2.284, 5.296, 7.728], [6.919, 2.972, 7.461], [8.893, 4.16, 1.374], [2.386, 5.56, 1.145], [0.13, 0.348, 4.103], [8.009, 8.513, 4.635], [4.373, 7.631, 6.471], [5.486, 4.108, 1.942], [2.34, 7.224, 0.453], [5.569, 8.962, 6.367], [3.028, 8.319, 2.695], [6.275, 7.259, 6.811], [5.469, 5.776, 1.284], [3.289, 5.878, 9.071], [2.157, 1.654, 7.301], [5.594, 1.346, 1.206], [0.838, 2.643, 6.469], [7.158, 8.291, 2.977], [1.288, 4.045, 3.87], [6.456, 3.098, 4.55], [3.951, 6.624, 5.133], [5.31, 5.593, 4.729], [7.308, 8.698, 6.512], [6.574, 0.023, 5.009], [0.128, 3.045, 4.854], [1.875, 2.923, 4.954], [4.33, 5.264, 6.219], [8.64, 3.962, 6.095], [3.307, 0.289, 7.713], [3.606, 1.464, 6.413], [9.149, 5.63, 3.245], [6.11, 4.966, 6.404], [2.51, 2.661, 0.248], [3.415, 2.219, 4.935], [5.307, 4.856, 8.042], [6.403, 6.408, 8.318], [4.768, 2.515, 3.985], [8.988, 8.326, 3.086], [8.093, 9.135, 1.779], [0.872, 0.663, 8.203], [4.272, 2.375, 1.93], [0.809, 4.864, 0.664], [6.729, 0.886, 2.439], [0.806, 0.869, 6.555], [9.243, 6.061, 9.116], [6.182, 1.383, 4.107], [5.37, 4.171, 3.663], [0.746, 4.681, 8.312], [7.86, 7.025, 5.657], [9.262, 6.007, 6.057], [0.772, 6.311, 7.591], [0.119, 4.859, 4.791], [1.887, 7.206, 3.383], [0.894, 6.571, 1.204], [5.405, 2.967, 0.67], [2.799, 0.62, 4.7], [0.341, 0.349, 2.114], [1.93, 5.176, 5.163], [2.317, 7.085, 8.11], [2.787, 3.06, 6.376], [7.474, 2.223, 3.373], [5.362, 2.189, 7.637], [6.099, 7.204, 2.124], [6.961, 3.875, 2.943], [7.224, 5.893, 1.363]], "C": [[2.885, 4.637, 6.416], [3.101, 8.191, 7.253], [6.523, 6.267, 5.514], [3.769, 9.378, 3.569], [2.71, 2.252, 1.735], [8.025, 4.939, 2.394], [9.362, 3.6, 7.496], [8.923, 1.949, 3.906], [5.26, 3.384, 8.544], [2.285, 1.25, 8.8], [7.663, 6.364, 9.331], [7.62, 9.395, 8.001], [0.465, 6.943, 2.754], [4.863, 0.766, 7.281], [1.292, 0.138, 5.195], [8.289, 2.77, 8.277], [4.931, 6.053, 9.203], [7.0, 3.631, 6.027], [3.2, 8.336, 1.155], [0.433, 1.668, 2.867], [2.411, 6.619, 4.715]], "Si": [[4.026, 5.461, 2.659], [1.848, 7.955, 5.905], [4.932, 7.866, 0.602], [2.152, 0.505, 1.136], [4.966, 8.233, 4.459], [8.342, 8.271, 9.353], [5.922, 0.222, 8.893]]}}, "structure_relaxed_by_dft": {"cubic_cell_side_angstrom": 9.418, "positions_angstrom": {"B": [[8.512, 1.23, 8.2], [1.963, 2.156, 3.123], [2.26, 4.294, 9.274], [4.955, 1.039, 2.91], [8.145, 3.006, 0.526], [0.771, 7.425, 9.061], [7.011, 2.415, 1.579], [2.26, 5.261, 7.741], [6.862, 3.106, 7.658], [8.911, 4.235, 1.429], [2.395, 5.544, 1.153], [0.229, 0.086, 4.008], [8.096, 8.564, 4.608], [4.338, 7.607, 6.48], [5.322, 4.12, 2.047], [2.347, 7.208, 0.423], [5.556, 8.986, 6.352], [3.072, 8.341, 2.608], [6.344, 7.28, 6.836], [5.336, 5.789, 1.345], [3.251, 5.857, 9.078], [2.097, 1.76, 7.207], [5.637, 1.356, 1.208], [0.845, 2.665, 6.401], [7.101, 8.314, 2.938], [0.998, 4.368, 3.938], [6.378, 3.11, 4.643], [4.093, 6.615, 5.128], [5.503, 5.592, 4.84], [7.27, 8.751, 6.646], [6.641, 0.066, 5.065], [0.09, 3.183, 4.867], [1.851, 3.219, 4.715], [4.367, 5.363, 6.269], [8.566, 3.822, 6.221], [3.148, 0.284, 7.581], [3.511, 1.499, 6.267], [9.352, 5.449, 3.041], [6.208, 5.053, 6.6], [2.405, 2.63, 0.294], [3.29, 2.246, 4.708], [5.362, 4.901, 8.119], [6.424, 6.322, 8.287], [4.772, 2.522, 3.96], [9.003, 8.21, 3.014], [8.084, 9.159, 1.786], [0.708, 0.763, 7.915], [4.308, 2.357, 1.91], [0.863, 4.804, 0.755], [6.738, 0.886, 2.468], [1.023, 0.635, 6.321], [9.224, 5.949, 9.198], [6.22, 1.411, 4.14], [5.357, 4.248, 3.743], [0.741, 4.616, 8.354], [8.009, 7.07, 5.502], [0.167, 6.442, 6.082], [0.734, 6.256, 7.7], [0.1, 4.991, 5.186], [1.988, 7.218, 3.262], [0.931, 6.558, 1.196], [5.493, 2.999, 0.752], [2.872, 0.562, 4.521], [0.279, 0.309, 2.164], [2.07, 5.146, 5.117], [2.284, 7.041, 8.12], [2.732, 3.11, 6.229], [7.429, 2.325, 3.354], [5.073, 2.199, 7.707], [5.977, 7.243, 2.079], [6.9, 3.948, 2.966], [7.196, 5.935, 1.424]], "C": [[2.941, 4.679, 6.405], [3.006, 8.126, 7.154], [6.659, 6.336, 5.556], [3.907, 9.334, 3.477], [2.729, 2.141, 1.766], [7.952, 5.01, 2.454], [9.317, 3.557, 7.558], [8.902, 2.265, 3.762], [5.403, 3.354, 8.566], [2.106, 1.223, 8.682], [7.645, 6.355, 9.392], [7.547, 0.03, 8.103], [0.504, 6.905, 2.734], [4.754, 0.803, 7.217], [1.458, 9.407, 4.98], [8.253, 2.787, 8.398], [4.891, 6.041, 9.221], [6.961, 3.59, 6.143], [3.202, 8.37, 1.062], [0.477, 1.571, 3.087], [2.714, 6.363, 4.371]], "Si": [[3.778, 5.53, 2.705], [1.724, 7.718, 5.732], [4.899, 7.875, 0.476], [2.08, 0.453, 1.048], [5.032, 8.233, 4.475], [8.301, 8.23, 9.399], [5.863, 0.256, 8.915]]}}, "run_times": ["melt and quenches on learned NEPs in LAMMPS, and an anneal on PET-MAD-S 1.6, 6 runs (100 atoms): 6,566 to 6,778 s each on 4 vCPUs (AMD EPYC).", "r²SCAN+rVV10 relaxation in VASP, 6 runs (100 atoms): 410 to 983 s each on 16 vCPUs (AMD EPYC, Intel Xeon).", "r²SCAN response to a field in VASP, 3 runs (100 atoms): 868 to 1,357 s each on 16 vCPUs (AMD EPYC).", "r²SCAN+rVV10 force constants in VASP, with no result: 321 s on 16 vCPUs (AMD EPYC).", "r²SCAN+rVV10 elastic constants in VASP, 6 runs (100 atoms): 549 to 1,537 s each on 16 vCPUs (AMD EPYC, Intel Xeon).", "HSE06 levels in VASP, 4 runs (100 atoms): 47 to 64 s each on 16 vCPUs (AMD EPYC, Intel Xeon).", "r²SCAN optical spectrum in VASP, 4 runs (100 atoms): 139 to 337 s each on 16 vCPUs (AMD EPYC, Intel Xeon).", "r²SCAN+rVV10 force constants in VASP, 2 runs (100 atoms): 554 to 653 s each on 16 vCPUs (AMD EPYC).", "r²SCAN response to a field in VASP, with no result: 3,322 s on 16 vCPUs (AMD EPYC)."]}